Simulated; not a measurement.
{"step": "Co(tmeda)Cl2* + SiH3* → Co(tmeda)Cl* + SiH3Cl*", "abbreviations": {"tmeda": "tetramethylethylenediamine, C6H16N2"}, "face": "CoSi(100)", "about": "Part of a network of reactions for the thermal atomic layer deposition of CoSi on itself. The slab was cut from the crystal at rev-vdW-DF2's lattice (a = 4.419 Å), and is 7.5 Å thick, with its lowest 50% of atoms held and Co and Si outermost. In rev-vdW-DF2 it had the lowest surface energy, by only 1 to 3%, of 29 endings of 6 low-index faces that aren't polar, each in its smallest cell, at chemical potentials midway between those of the film's equilibria with its two neighbouring solids. In rev-vdW-DF2's tests of this slab with Cl, CO and an adatom, a finer k-mesh than the energies' moved an energy of adsorption by up to 0.008 eV (0.5%), a wider cell (where the site was the same) by 0.005 eV (0.3%), and more held layers by 0.01 eV (0.7%), where the percentages are of those energies' mean size. The clean slab has no moment in rev-vdW-DF2, but r²SCAN+rVV10 has a magnetic state that is 20 meV an atom lower, which isn't used.", "method": "Plane-wave PAW DFT in our DFT code. rev-vdW-DF2 made the structures and vibrations, from starts that learned potentials proposed, and r²SCAN+rVV10, optB88-vdW and RPBE are single points on those structures. optB88-vdW is close kin to rev-vdW-DF2, so their agreement shows little, and RPBE has no dispersion, so it binds large fragments too weakly. A star marks what is adsorbed. Each fragment is alone in its cell on a clean face, where a film that grows is crowded and rough. Energies are electronic, with no zero-point energy unless they say so. The slab is Co64Si64, with its lowest 64 atoms held, in a cell of 1.56 nm² by 27.5 Å, with a dipole correction. Its k-mesh is 2×2 shifted for structures and 2×2 shifted for energies, which are extrapolated from a Gaussian smearing of 0.2 eV. Each energy had a search for lower electronic states. rev-vdW-DF2's also tested for a magnet, and the other methods have spin only where it found one. Wavenumbers are with the slab held still, so by the reduced mass the stretch of a bond to one of its atoms is too low, by up to about half where that atom is much the lighter. Reactants and products are each at their lowest found, and apart, from runs that aren't among those timed here. For a metal complex that any cycle doses, a whole silane, H2, O2, O3 and N2O, that is only among the forms in which it lands from the gas. Atoms count as bonded within 1.22 times the sum of their covalent radii plus 0.1 Å, and hollows of different stacking aren't told apart.", "search": "The learned potential PET-MAD began 18 scans and 40 guesses with the bonds half made, and refined the lowest, which it also tried at 24 other places. Another learned potential climbed from 32 copies of the lowest tops. A second search began from a low pose of Co(tmeda)Cl2* that DFT had relaxed. DFT tried 3 of the lowest paths, and a lower one may exist. Moves between sites and conformers are taken to be faster than the step. One calculator jumped between all these structures, which is the likely cause of any warning on its trajectory's energy.", "known_errors": ["Against 15 barriers of small molecules on Ru, Rh, Ir and NiAl, derived from measurements (three are those of functionals that match molecular beams, one of them RPBE), the mean absolute error was 0.41 eV (46% of the mean size) in rev-vdW-DF2, 0.50 (55%) in r²SCAN+rVV10, 0.35 (39%) in optB88-vdW and 0.16 (18%) in RPBE. On average rev-vdW-DF2 put the 7 from the gas 0.56 eV (77%) too low, the 5 splittings on the surface 0.29 eV (31%) too low and the 3 recombinations 0.28 eV (22%) too high. In rev-vdW-DF2, 29 differences between them of over 0.2 eV (0.87 on average) were 58% off, and 86% had the right sign. So rev-vdW-DF2 missed our pass mark (0.2 eV and 25%, with differences under 50% off and 85% right in sign). RPBE met it. Trends between faces are barely tested. No measured case had a halogen, a precursor or a large ligand, or was on Mo or a silicide.", "In all 26 whole reactions that were checked against tabulated enthalpies (of metal halides, carbonyls and RuO₄), all four methods put the way from the gaseous precursor to the film too far uphill, by a mean 1.6 to 1.9 eV a molecule (47% to 57% of the mean size). Their spread doesn't show this error, and how it's shared among the steps is unknown.", "A random 162 steps were searched again on PET-MAD alone, about three times as hard and from another seed. In rev-vdW-DF2 its top was over 0.1 eV lower (about 14% of a typical barrier) in 24, and that much higher in 11. Only 10 of the lower ones were converged saddles that lead to the products, and those were at most 0.5 eV lower.", "As a test of the program alone, VASP made r²SCAN+rVV10 single points on the same structures for 1099 steps of smaller fragments without spin. Its barriers differed from our DFT code's by a mean 0.004 eV (0.6% of their mean size), and by at most 0.03."], "outcome": "The top is a saddle that was converged on DFT's forces, with a negative curvature along its mode. DFT relaxations from its two sides gave the structures before and after it. Those could stop at 0.05 eV/Å, so either may be a shelf and no true minimum.", "top_above_the_reactants_eV": {"rev-vdW-DF2": 0.64, "r²SCAN+rVV10": 0.84, "optB88-vdW": 0.52, "RPBE": 0.58, "range": "0.32 eV, 50% of their mean size (0.32 eV without RPBE)"}, "reaction_energy_eV": {"rev-vdW-DF2": 0.28, "r²SCAN+rVV10": 0.4, "optB88-vdW": 0.21, "RPBE": 0.11, "range": "0.29 eV, 116% of their mean size (0.19 eV without RPBE)", "signs": "agree"}, "rates": {"about": "By transition-state theory, at kT/h over the highest in free energy of the top and the two sides, with no tunnelling, diffusion or count of equivalent paths. Where two fragments meet, a constant is per site, and is to be multiplied by both coverages. The adsorbate's atoms vibrate harmonically on a rigid slab, with imaginary modes and those under 50 cm⁻¹ raised to that, which understates the entropy of what is loosely bound.", "°C": [200, 300, 400], "forward": {"rev-vdW-DF2_zero_point_change_to_the_top_eV": -0.01, "rev-vdW-DF2_prefactor_over_the_top_at_300_°C_per_s": "1.2e+13", "log10_rate_constant_per_s": {"rev-vdW-DF2": [6.3, 7.6, 8.4], "r²SCAN+rVV10": [4.2, 5.8, 6.9], "optB88-vdW": [7.7, 8.7, 9.4], "RPBE": [7.0, 8.1, 8.9], "range": [3.5, 2.9, 2.5], "range_without_RPBE": [3.5, 2.9, 2.5]}}, "backward": {"rev-vdW-DF2_zero_point_change_to_the_top_eV": -0.03, "rev-vdW-DF2_prefactor_over_the_top_at_300_°C_per_s": "5.5e+12", "log10_rate_constant_per_s": {"rev-vdW-DF2": [9.2, 9.8, 10.3], "r²SCAN+rVV10": [8.4, 9.2, 9.7], "optB88-vdW": [9.8, 10.4, 10.8], "RPBE": [8.1, 8.9, 9.5], "range": [1.7, 1.5, 1.3], "range_without_RPBE": [1.4, 1.2, 1.1]}}}, "in_rev-vdW-DF2": {"apart": {"Co(tmeda)Cl2*": "Co to 2 Co and 2 Si; N to 1 Co; Cl to 1 Co (×2)", "SiH3*": "Si to 2 Co and 2 Si; H to 1 Co", "Co(tmeda)Cl*": "Co to 2 Co and 2 Si; N to 1 Co; Cl to 1 Co", "SiH3Cl*": "Si to 1 Co; H to 1 Co; Cl to 1 Co"}, "along_the_path": {"before": {"eV_against_the_top_on_the_structures_mesh": -0.14, "parting_Co1–Cl27_Å": 2.28, "forming_Cl27–Si28_Å": 3.42, "bonded": "Co to 2 Co and 2 Si; N to 1 Co; Cl to 1 Co (×2); Si to 1 Co and 1 Si; H to 1 Co"}, "top": {"eV_against_the_top_on_the_structures_mesh": 0.0, "parting_Co1–Cl27_Å": 2.76, "forming_Cl27–Si28_Å": 3.03, "bonded": "Co to 2 Co and 2 Si; N to 1 Co; Cl to 1 Co (×2); Si to 1 Co; H to 1 Co"}, "after": {"eV_against_the_top_on_the_structures_mesh": -0.34, "parting_Co1–Cl27_Å": 3.8, "forming_Cl27–Si28_Å": 2.31, "bonded": "Co to 2 Co and 2 Si; N to 1 Co; Cl to 1 Co (×2); Si to 1 Co; H to 1 Co"}}, "at_the_top": {"bonds_to_the_slab_Å": {"Co1–Si(s)": [2.22, 2.29], "Co1–Co(s)": [2.62, 2.67], "N6–Co(s)": [2.22], "Cl26–Co(s)": [2.29], "Cl27–Co(s)": [2.24], "Si28–Co(s)": [2.17], "H31–Co(s)": [1.63]}, "own_bonds_Å": {"C2–N6": 1.48, "N6–C7": 1.48, "N6–C11": 1.49, "C11–C14": 1.52, "Co1–N17": 2.23, "C14–N17": 1.48, "N17–C18": 1.48, "N17–C22": 1.49, "Co1–Cl26": 2.37, "Si28–H29": 1.5, "Si28–H30": 1.5, "Si28–H31": 1.68}, "bader_charge_e": -0.58, "bader_charges_e": {"Co1": 0.24, "C2": 0.29, "N6": -0.92, "C7": 0.29, "C11": 0.28, "C14": 0.29, "N17": -0.93, "C18": 0.28, "C22": 0.28, "Cl26": -0.57, "Cl27": -0.57, "Si28": 1.94}, "work_function_eV": {"clean": 4.79, "with_it": 3.99}, "d_band_centre_of_the_bonded_atoms_when_clean_eV": -1.11, "moment_of_the_cell_μB": 1.25, "largest_move_of_a_slab_atom_Å": 0.24, "wavenumbers_cm-1": "116i 62 75 84 91 109 113 120 124 134 146 165 176 189 202 227 232 234 238 255 282 295 310 313 318 330 354 367 367 441 454 477 504 515 543 589 651 804 818 859 930 970 978 993 1002 1050 1068 1080 1094 1094 1120 1130 1168 1171 1217 1224 1268 1295 1328 1374 1381 1392 1406 1414 1416 1421 1425 1432 1438 1444 1446 1447 1453 1463 1542 2108 2122 2866 2875 2879 2890 2896 2898 2932 2942 2981 2994 2996 3024 3033 3041 3044 3064", "structure_Å": "Co1 0.00 0.00 1.31; C2 0.41 5.13 2.60; H3 0.50 5.28 3.69; H4 0.29 6.10 2.11; H5 1.32 4.65 2.23; N6 -0.76 4.27 2.31; C7 -1.95 4.94 2.90; H8 -1.81 5.07 3.99; H9 -2.86 4.36 2.71; H10 -2.07 5.93 2.43; C11 -0.52 3.00 3.05; H12 -0.30 3.26 4.10; H13 0.39 2.54 2.63; C14 -1.69 2.03 2.98; H15 -2.24 2.18 2.04; H16 -2.39 2.22 3.82; N17 -1.27 0.61 3.03; C18 -2.52 -0.18 3.11; H19 -3.06 0.07 4.04; H20 -2.29 -1.25 3.09; H21 -3.17 0.08 2.26; C22 -0.49 0.37 4.27; H23 -1.08 0.69 5.15; H24 -0.29 -0.71 4.35; H25 0.46 0.90 4.23; Cl26 -0.10 -2.19 2.20; Cl27 2.41 0.93 2.27; Si28 4.58 3.04 2.08; H29 3.56 3.77 2.90; H30 5.27 2.05 2.97; H31 5.71 4.20 1.67; Co(s) -1.56 0.11 -0.86; Si(s) 0.60 -0.86 -0.73; Si(s) 0.01 1.83 0.06; Co(s) 2.23 0.62 0.06; Co(s) -0.96 3.91 0.13; Co(s) -0.91 -2.44 0.08; Co(s) 5.29 3.75 0.15"}}, "notes": ["Whatever has over nine atoms other than H is in a wider cell than the rest. Each energy is taken against its own cell's clean slab."], "doubts": ["Some of these results are doubtful; see the notes after them."], "notes_on_the_results": {"doubts": ["Co(tmeda)Cl2* has a moment, but r²SCAN+rVV10 would make the whole slab a magnet. So that method ran without spin, and its energy includes rev-vdW-DF2's change with spin, of -0.00 eV.", "The top has a moment, but r²SCAN+rVV10 would make the whole slab a magnet. So that method ran without spin, and its energy includes rev-vdW-DF2's change with spin, of -0.04 eV."]}, "run_times": ["a search for a fragment's poses with the learned potential PET-MAD (155 atoms): 836 s on 16 vCPUs (AMD EPYC).", "a search for a step's saddles with the learned potential PET-MAD, 2 runs (159 atoms): 3,928 to 5,537 s each on 16 vCPUs (AMD EPYC, Intel Xeon).", "rev-vdW-DF2 search for a saddle and its ends in our DFT code, with the learned potential PET-MAD choosing the steps, 2 runs (159 atoms): 1,997 to 5,242 s each on 16 vCPUs (AMD EPYC).", "rev-vdW-DF2 relaxation of a slab in our DFT code (128 atoms): 64 s on 16 vCPUs (AMD EPYC).", "rev-vdW-DF2 single point on a slab in our DFT code, with a search for lower electronic states, 4 runs (128 to 159 atoms): 39 to 4,706 s each on 16 vCPUs (AMD EPYC, Intel Xeon).", "r²SCAN+rVV10 single point on a slab in our DFT code, with a search for lower electronic states, 2 runs (128 to 159 atoms): 226 to 354 s each on 16 vCPUs (AMD EPYC).", "optB88-vdW single point on a slab in our DFT code, with a search for lower electronic states, 2 runs (128 to 159 atoms): 64 to 1,164 s each on 16 vCPUs (AMD EPYC, Intel Xeon).", "RPBE single point on a slab in our DFT code, with a search for lower electronic states, 2 runs (128 to 159 atoms): 42 to 1,703 s each on 16 vCPUs (AMD EPYC, Intel Xeon).", "searches for saddles and their ends with a learned potential, and not DFT (159 atoms): 34 s on one shared H100.", "rev-vdW-DF2 force constants of an adsorbate by finite differences in our DFT code, 6 runs (159 atoms): 1,918 to 3,267 s each on 16 vCPUs (AMD EPYC, Intel Xeon)."]}